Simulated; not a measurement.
{"formula": "Ni2CuAl3", "space_group": "P4/mmm", "property": "orbital make-up of the electronic states", "method": {"name": "r²SCAN, with Löwdin's projections of the states", "program": "our DFT code", "known_error": "In our tests on 61 crystals, our DFT code and VASP agreed within 0.05 eV on a centre and 1 point on a share nine times in ten, but another choice of orbitals often changes a share by 10 to 60% of itself, and typically moves a centre by 0.1 eV, or by 0.3 for an early metal's d and 0.7 for a metal's p."}, "notes": ["Our DFT code projects the states on free atoms' orbitals, made orthogonal by Löwdin's method, and our own script averages over energy, so counts and shares are approximate.", "A shell's centre is the mean energy of the middle 80% of its filled states, over all its element's atoms, and its marks are the means around their 10% and 90% points. Its count includes its share of the bonds, so a formally empty shell has one too.", "Energies are from the Fermi level, and states are counted down to −12 eV, or −17 for Al 3p. A shell may have gaps between its marks, so its centre is a mean and needn't be a level. Weight in a distant band can pull a mark far out, and the centre too.", "Densities of states are of both spins, and are converged to about 5%, except beside narrow peaks and in dips. Those at the Fermi level are averaged over about 0.1 eV, so beside a steep edge they take in its tail.", "The rest of the states lies in shells that aren't named, such as most elements' outer s, or in no orbital, as between the atoms. Most metals' empty p shells aren't projected on, so their neighbours' counts and shares take in part of that weight."], "values": {"filled_shells": {"Ni 3d": {"electrons_per_atom": 9.0, "centre_eV": -2.48, "lower_mark_eV": -4.1, "upper_mark_eV": -1.2}, "Cu 3d": {"electrons_per_atom": 9.7, "centre_eV": -4.3, "lower_mark_eV": -5.5, "upper_mark_eV": -3.1}, "Al 3p": {"electrons_per_atom": 2.5, "centre_eV": -4.66, "lower_mark_eV": -8.7, "upper_mark_eV": -1.2}}, "states_at_the_fermi_level_per_eV_per_atom": 0.3, "mean_states_per_eV_per_atom_in_ranges_from_the_fermi_level": {"−1.5 to 0 eV": 0.45, "−0.3 to 0 eV": 0.32, "0 to 0.3 eV": 0.28, "0 to 1.5 eV": 0.21}, "shares_at_the_fermi_level_percent": {"Ni 3d": 44, "Al 3p": 36, "Cu 3d": 3, "the rest": 17}, "states_at_the_fermi_level_per_eV_per_atom_of_its_element": {"Ni 3d": 0.4, "Cu 3d": 0.053, "Al 3p": 0.22}}, "structure": {"cell": {"a": 2.896, "c": 8.65}, "sites": [["Ni", "2g", 0, 0, 0.3361], ["Cu", "1a", 0, 0, 0], ["Al", "1d", 0.5, 0.5, 0.5], ["Al", "2h", 0.5, 0.5, 0.1766]], "relaxed_in": "r²SCAN", "starting_structure": "a calculated one from the Alexandria database"}, "ground_state": {"method": "r²SCAN", "program": "our DFT code", "energy_above_hull_meV_per_atom": 13, "magnetic_order": "none"}, "notes_on_the_results": {"notes": ["Within 1.5 eV of the Fermi level the density of states, per eV and atom and averaged over about 0.1 eV, is highest (0.66) at −0.80 eV. Within 1.5 eV of the Fermi level it is lowest (0.16) at +0.95 eV."]}, "run_times": {"this_property": ["Our DFT code, r²SCAN single point with density of states (6 atoms, 576 k-points, 4,232-point k-mesh for the density of states): 26 s on 4 vCPUs (AMD EPYC)."]}}